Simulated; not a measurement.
{"formula": "TmTe", "space_group": "Fm-3m", "property": "relaxed structure and ground state", "method": {"name": "B3LYP", "program": "dft", "in_general": "The crystal is relaxed with density functional theory in a plane-wave PAW code, using B3LYP, a hybrid functional that was fitted to molecules, with a fifth of exact exchange, with spin. DFT starts from a learned potential's guess (PET-MAD or PET-OMat) where that lies near the starting structure, and from the starting structure too where the guess goes far. A few collinear magnetic orders are tried wherever a moment survives, and the relaxation keeps the starting symmetry unless such an order lowers it. All this is at 0 K, for perfectly ordered crystals, without zero-point energy, spin–orbit coupling, a Hubbard U or long-range dispersion forces. Here r²SCAN relaxes each crystal first and searches its magnetic orders. B3LYP then relaxes it again on a coarser k-mesh, and its energy is corrected to the usual mesh by the change that r²SCAN shows between the two. In HSE06, where we tested it, that leaves an error of about 2 meV per atom in an insulator, and up to 20 in a metal. Where both functionals give a crystal no moments and a gap of over 0.15 eV, and r²SCAN shows that the coarser mesh displaces its structure, that is corrected in the same way.", "caveats": ["Spin–orbit coupling, which is left out, may narrow this gap. In our tests on 257 tellurides, pooled over methods from PBE and r²SCAN to hybrids and G₀W₀, it took 0.2 eV off the gap in the median, and up to 0.6.", "Its ground states have the 4f electrons of Tm in the valence, without multiplets, so a moment is a spin moment alone. The real Tm²⁺ ion also has a larger orbital moment."]}, "caution": "Some of these results are doubtful; see the notes after them.", "values": {"volume_Å3_per_atom": 34.57, "density_g_per_cm3": 7.12, "band_gap_eV": 1.51, "least_direct_gap_eV": 1.51, "magnetic_order": "antiferromagnetic", "net_spin_moment_μB_per_formula_unit": 0.0, "largest_atomic_spin_moment_μB": 1.01}, "structure": {"cell": {"a": 6.515}, "sites": [["Tm", "4a", 0, 0, 0], ["Te", "4b", 0.5, 0.5, 0.5]], "relaxed_in": "B3LYP", "starting_structure": "a measured one from the Crystallography Open Database", "before_relaxation": {"space_group": "Fm-3m", "cell": {"a": 6.338}, "sites": [["Tm", "4a", 0, 0, 0], ["Te", "4b", 0.5, 0.5, 0.5]]}}, "measured": ["Measured at an unlisted temperature: a = 6.338 Å (Abdusalyamova et al., Journal of Alloys and Compounds 205, 107, 1994; COD 1539394). The relaxed volume is 8.6% larger."], "notes_on_the_results": {"notes": ["Relaxed TmTe: space group Fm-3m, 2 atoms in the primitive cell, 34.57 Å³ per atom, 7.12 g/cm³", "Neighbours: Tm has 6 Te at 3.26 Å [TmTe₆ octahedron]. Te has 6 Tm at 3.26 Å.", "DFT ends in this structure both from the starting structure and from a learned potential's guess.", "Elemental Tm couldn't be calculated in B3LYP, so there is no formation energy.", "Tm's 4f electrons are in the valence, without spin–orbit coupling or multiplets, so its moment is a spin moment alone. The real Tm²⁺ ion also has a larger orbital moment.", "Magnetism: antiferromagnetic, with no net moment. Spins are opposed in half of the Tm–Tm pairs at 4.61 Å and in 2/3 at 6.52 Å. The spins form (110) layers 2.3 Å apart, two up and two down. The pairs that Te bridges at over 140° are Tm–Te–Tm at 6.52 Å (180°), 2/3 opposed. The moments within atomic spheres, whose radii are about 0.4 of each atom's shortest bond and so grow with it, are Tm ±1.01 μB. r²SCAN searched the magnetic orders from 14 collinear starts, and its best with opposed spins was then relaxed in B3LYP, as were parallel spins. In B3LYP it lies 0.1 meV per Tm below them, which is too little to rank them. r²SCAN ranked the orders without a gap, which changes the couplings, so an order that wasn't tried in B3LYP may lie lower. In r²SCAN itself, the best order with opposed spins lies 4.8 meV per Tm below parallel spins.", "The d or f electrons can settle in several states. Started from orbitals that a U had ordered, they end 38 meV per atom lower than from the usual start, before B3LYP moves any atom, and that state is given. The U itself isn't in the result.", "B3LYP began from r²SCAN's result, and ran on a coarser k-mesh. r²SCAN makes this crystal a metal, unlike B3LYP, so it can't correct the energy for that mesh, which may leave it off by a few meV per atom.", "r²SCAN had relaxed the crystal to 30.60 Å³ per atom.", "Band gap (B3LYP): 1.51 eV, direct. That is in the zone of the magnetic cell, which is 4 times as large as the crystal's primitive cell and folds its bands. Spin–orbit coupling, which is left out, may narrow this gap. In our tests on 257 tellurides, pooled over methods from PBE and r²SCAN to hybrids and G₀W₀, it took 0.2 eV off the gap in the median, and up to 0.6. On this structure r²SCAN has no gap."]}, "run_times": {"this_calculation": ["The learned potential PET-OMat, first guess at the structure, which DFT may not use (2 atoms): 6 s on 4 vCPUs (AMD EPYC).", "r²SCAN single point, 20 runs: from 4 s (2 atoms, 6×6×6 k-mesh, spin-polarised, light settings) to 5.8 min (4 atoms, 512 k-points, spin-polarised, light settings) on 4 vCPUs, summing to 16 min.", "r²SCAN single point, 2 runs (8 atoms, spin-polarised): 26 s (320 k-points) and 3.3 min (864 k-points) on 16 vCPUs.", "r²SCAN relaxation, 4 runs (2 atoms, spin-polarised): from 25 s (8×8×8 k-mesh, 4 steps) to 2.7 min (12×12×12 k-mesh, 7 steps) on 4 vCPUs (Intel Xeon), summing to 5.2 min.", "r²SCAN relaxation (4 atoms, 1,728 k-points, spin-polarised, 4 steps): 2.6 min on 16 vCPUs (Intel Xeon).", "r²SCAN+U single point, 11 runs: from 5 s (2 atoms, 5×5×5 k-mesh, spin-polarised) to 1.9 min (8 atoms, 256 k-points, spin-polarised, light settings) on 4 vCPUs (Intel Xeon), summing to 4.8 min.", "r²SCAN+U single point (4 atoms, 1,728 k-points, spin-polarised): 46 s on 16 vCPUs (Intel Xeon).", "r²SCAN+U search for the lowest filling of the orbitals, 2 runs (spin-polarised, light settings): 21 s (4 atoms, 25 k-points) and 46 s (2 atoms, 4×4×4 k-mesh) on 4 vCPUs (Intel Xeon).", "B3LYP single point, 3 runs (8 atoms, spin-polarised): from 3.3 min to 12 min (both of those: 128 k-points) on 32 vCPUs (Intel Xeon), summing to 19 min.", "B3LYP single point, 3 runs (spin-polarised): from 82 s (2 atoms, 8×8×8 k-mesh) to 3.7 min (8 atoms, 72 k-points) on 16 vCPUs, summing to 6.7 min.", "PBEsol+U single point, 8 runs (spin-polarised): from 4 s (2 atoms, 4×4×4 k-mesh) to 18 s (8 atoms, 18 k-points) on 4 vCPUs, summing to 72 s.", "PBEsol+U search for the lowest filling of the orbitals, 3 runs (spin-polarised, light settings): from 5 s (2 atoms, 4×4×4 k-mesh) to 80 s (8 atoms, 18 k-points) on 4 vCPUs, summing to 2.0 min.", "B3LYP relaxation (8 atoms, 128 k-points, spin-polarised, 5 steps): 25 min on 32 vCPUs (Intel Xeon).", "B3LYP relaxation (2 atoms, 8×8×8 k-mesh, spin-polarised, 5 steps): 4.7 min on 16 vCPUs (Intel Xeon).", "r²SCAN single point with band energies (8 atoms, 320 k-points, bands at 162 k-points, spin-polarised): 92 s on 16 vCPUs (Intel Xeon).", "B3LYP single point with band energies (8 atoms, 72 k-points, bands at 10 k-points, spin-polarised): 11 min on 16 vCPUs (AMD EPYC).", "B3LYP single point with band energies (8 atoms, 72 k-points, bands at 10 k-points, spin-polarised): 8.7 min on 32 vCPUs (Intel Xeon).", "Together these used 39 vCPU-hours."]}}